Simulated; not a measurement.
{"formula": "BiN3S4Cl4", "space_group": "P-1", "property": "spin–orbit splittings at the band edges", "method": {"name": "r²SCAN with spin–orbit coupling", "program": "dft", "known_error": "In our tests on 11 semiconductors with no atom heavier than tellurium, r²SCAN's split-off energies were typically 5% under the measured ones (in Carrier and Wei, arXiv:cond-mat/0403409), while its gaps are usually too narrow, and its spin splittings have had only one test against measurement (Sakano et al., arXiv:1205.3005)."}, "notes": ["The bands, and so the gap, were made self-consistent with spin–orbit coupling, with no atom moved.", "The crystal has an inversion, which with time reversal keeps every level twofold, so no band's spins are split.", "Coordinates of k are in the reciprocal axes of the conventional cell."], "caution": "The crystal's structure or ground state is in some doubt; see the notes after the results.", "values": {"r²SCAN_gap_without_the_coupling_eV": 2.35, "r²SCAN_gap_with_the_coupling_eV": 2.31, "valence_top_at": "zone-boundary point k = (0, 0.5, 0.5)", "conduction_bottom_at": "zone-boundary point k = (0.5, 0, −0.5)", "valence_spin_splitting_meV": 0, "valence_spin_splitting_coefficient_α_eV_Å": 0, "conduction_spin_splitting_meV": 0, "conduction_spin_splitting_coefficient_α_eV_Å": 0}, "structure": {"cell": {"a": 7.429, "b": 9.281, "c": 9.211, "alpha": 67.52, "beta": 86.85, "gamma": 76.38}, "sites": [["Bi", "2i", 0.2447, 0.0386, 0.3819], ["N", "2i", 0.0522, 0.5745, 0.3254], ["N", "2i", 0.1081, 0.6921, 0.0176], ["N", "2i", 0.4142, 0.5677, 0.3139], ["S", "2i", 0.0274, 0.3549, 0.8492], ["S", "2i", 0.2438, 0.5334, 0.4139], ["S", "2i", 0.3045, 0.7121, 0.9594], ["S", "2i", 0.4985, 0.6325, 0.1482], ["Cl", "2i", 0.1178, 0.7825, 0.6155], ["Cl", "2i", 0.146, 0.9496, 0.1777], ["Cl", "2i", 0.3071, 0.3031, 0.1646], ["Cl", "2i", 0.4046, 0.1203, 0.6239]], "relaxed_in": "r²SCAN+rVV10", "starting_structure": "a measured one from the Crystallography Open Database"}, "ground_state": {"method": "r²SCAN+rVV10", "program": "dft", "energy_above_hull_meV_per_atom": 232, "magnetic_order": "none"}, "notes_on_the_results": {"notes": ["Without the coupling, neither edge is a threefold level that lies clear of the other bands, so no split-off energy is given.", "The remaining notes are on the crystal's structure and ground state.", "Spin–orbit coupling narrows the gap in r²SCAN+rVV10 little, if at all. In our tests on such compounds of Pb, Bi or Po, that gap was typically 20 to 30% narrower than HSE06's, which may itself be too wide."]}, "run_times": {"this_property": ["r²SCAN single point (24 atoms, 18 k-points): 19 s on 4 vCPUs (AMD EPYC).", "r²SCAN single point (24 atoms, 80 k-points): 22 s on 16 vCPUs (AMD EPYC).", "r²SCAN single point with band energies, 3 runs (24 atoms, 18 k-points): from 11 s (bands at 15 k-points) to 18 s (bands at 77 k-points) on 16 vCPUs (AMD EPYC), summing to 46 s.", "r²SCAN+SOC single point with band energies (24 atoms, 18 k-points, with a search for the band edges over many further k-points): 37 s on 16 vCPUs (AMD EPYC).", "Together these used 29 vCPU-minutes."]}}